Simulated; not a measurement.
{"material": "amorphous Al₀.₉In₀.₁O₁.₂₉N₀.₁₄ on GaN", "family": "amorphous insulators on GaN and silicon carbide", "design": {"channel": "GaN", "host": "Al", "guest": "In", "share": 0.1, "nitrogen": 0.1}, "what": "one cell of amorphous Al₀.₉In₀.₁O₁.₂₉N₀.₁₄", "formula": "Al46In5N7O66", "method": "Quenched from the melt with the learned potential PET-MAD, which also gave the vibrations, and relaxed with its cell in r²SCAN (our DFT code). The gap with vibrations is from one snapshot, so its difference from the gap at rest is noisy. A gap is at Γ. It passes over one filled level for every 20 anions, and up to as many empty ones that are spread over fewer than ten atoms. The optical permittivity is from r²SCAN in VASP.", "check_against_measurements": {"summary": "Barriers for holes were compared with 18 photoemission values from three groups, mostly of simple oxides on GaN. A change of insulator within one group's values was 0.63 eV off, against 1.03 eV for predicting no change, but among the metal oxides alone it was hardly better than predicting no change. Barriers for electrons failed the same check (1.6 eV off, no better than no change), and oxynitrides, the interface's own dipole and the other properties are unchecked.", "properties": {"barrier for holes": {"bar": "missed, with an error in a change of 0.63 eV, where 0.5 was allowed and predicting no change gives 1.03", "least_change_taken_as_resolved": "0.65 eV"}}, "failed": {"barrier for electrons": "an error in a change of 1.63 eV, against a bar of 0.50 and 1.60 for predicting no change"}}, "known_limit": "Against 12 measured cases on GaN and SiC, ten of this method's conduction edges were within about 0.8 eV, as often high as low. MgO's was about 3 eV too low, and that of an oxide of Al and Ti 1.5 eV too high. So a change in the barrier for electrons between insulators was no better than predicting none.", "caveats": ["By our own rule, a cell is partly crystallised if its cations' strongest Bragg peak is over half a perfect crystal's. Glassy ones have 0.15 to 0.4 of it, and some lie between.", "The hybrid's gaps of these glasses can miss those of real films by about 2 eV either way. Silica's is 9.9 eV against a measured 8.9 (Afanas'ev and Stesmans, 2000), and MgO's barriers on GaN are 2.3 eV for holes and 0.1 for electrons, against a measured 1.2 and 2.8 (Supardan and colleagues, 2019)."], "quench_ps": 14.4, "partly_crystallised": false, "gap_ev": {"r2scan": 3.021, "hse06": 4.041, "dielectric_dependent_pbe0": 5.583, "dielectric_dependent_pbe0_with_vibrations": 5.406}, "cations": {"Al": {"anions_around": 4.435, "median_bond_angstrom": 1.815}, "In": {"anions_around": 4.8, "median_bond_angstrom": 2.177}}, "largest_force_left_ev_angstrom": 0.035, "structure_from_learned_potential": {"lattice_angstrom": [[11.391, 0.0, 0.0], [0.0, 11.391, 0.0], [0.0, 0.0, 11.391]], "sites_fractional": [["Al", 0.5427, 0.6494, 0.4213], ["O", 0.6116, 0.9706, 0.6615], ["O", 0.6222, 0.672, 0.5495], ["O", 0.8653, 0.1454, 0.2444], ["Al", 0.9093, 0.0824, 0.7953], ["Al", 0.567, 0.3421, 0.5619], ["O", 0.21, 0.8848, 0.7871], ["Al", 0.8836, 0.0131, 0.3214], ["Al", 0.7437, 0.2258, 0.2162], ["Al", 0.0888, 0.9049, 0.4185], ["Al", 0.2509, 0.7471, 0.5497], ["O", 0.9724, 0.9988, 0.4544], ["O", 0.5905, 0.398, 0.4245], ["O", 0.697, 0.4243, 0.8858], ["O", 0.194, 0.1528, 0.1564], ["Al", 0.6294, 0.1233, 0.7032], ["Al", 0.8742, 0.7518, 0.3037], ["O", 0.3243, 0.5019, 0.8664], ["Al", 0.459, 0.9389, 0.6235], ["Al", 0.16, 0.404, 0.0626], ["N", 0.9064, 0.9485, 0.6932], ["Al", 0.2556, 0.0607, 0.5166], ["O", 0.7637, 0.0321, 0.4439], ["O", 0.5996, 0.0542, 0.8771], ["O", 0.4616, 0.6715, 0.7704], ["O", 0.9809, 0.7064, 0.8418], ["O", 0.3338, 0.0383, 0.6484], ["In", 0.7435, 0.8722, 0.7539], ["O", 0.6318, 0.5911, 0.3085], ["O", 0.3079, 0.43, 0.0907], ["In", 0.9133, 0.4927, 0.1689], ["O", 0.6933, 0.2335, 0.0645], ["O", 0.4467, 0.8772, 0.0224], ["Al", 0.4779, 0.8004, 0.1781], ["O", 0.4855, 0.3735, 0.2434], ["O", 0.0296, 0.5408, 0.3152], ["O", 0.8186, 0.8851, 0.2425], ["N", 0.351, 0.6884, 0.1358], ["O", 0.922, 0.2072, 0.5562], ["Al", 0.2972, 0.0893, 0.0581], ["Al", 0.4063, 0.9002, 0.3874], ["O", 0.9349, 0.2445, 0.8023], ["O", 0.2774, 0.7229, 0.9258], ["Al", 0.0361, 0.6507, 0.4276], ["Al", 0.8328, 0.6765, 0.8981], ["Al", 0.5872, 0.6272, 0.6941], ["In", 0.0469, 0.8288, 0.719], ["Al", 0.0358, 0.575, 0.9039], ["Al", 0.6779, 0.6279, 0.1681], ["Al", 0.5379, 0.0678, 0.1877], ["O", 0.1978, 0.6711, 0.4276], ["O", 0.6214, 0.1497, 0.2917], ["O", 0.0803, 0.4017, 0.4954], ["O", 0.6233, 0.7665, 0.141], ["O", 0.1379, 0.8562, 0.5583], ["Al", 0.629, 0.4364, 0.2826], ["O", 0.3827, 0.828, 0.5361], ["O", 0.4079, 0.3141, 0.5152], ["Al", 0.414, 0.3211, 0.1203], ["Al", 0.1082, 0.4028, 0.335], ["O", 0.913, 0.4444, 0.6467], ["O", 0.829, 0.6548, 0.1895], ["O", 0.8332, 0.0418, 0.921], ["O", 0.7102, 0.3546, 0.6466], ["Al", 0.636, 0.3735, 0.0099], ["Al", 0.3336, 0.7716, 0.788], ["O", 0.2641, 0.4238, 0.3267], ["Al", 0.7083, 0.0967, 0.9808], ["Al", 0.7372, 0.8688, 0.1038], ["N", 0.7393, 0.6771, 0.7576], ["O", 0.4204, 0.5562, 0.4241], ["O", 0.2415, 0.9443, 0.1037], ["O", 0.0851, 0.4837, 0.7917], ["Al", 0.2872, 0.2985, 0.6084], ["O", 0.1407, 0.5535, 0.0164], ["Al", 0.0418, 0.2175, 0.9132], ["O", 0.64, 0.4907, 0.1111], ["Al", 0.0226, 0.1777, 0.1945], ["Al", 0.619, 0.3879, 0.7657], ["N", 0.1839, 0.1901, 0.5559], ["Al", 0.4245, 0.23, 0.8613], ["In", 0.8275, 0.6033, 0.5998], ["O", 0.8999, 0.5555, 0.9823], ["O", 0.4602, 0.9478, 0.2402], ["Al", 0.2996, 0.5824, 0.0021], ["O", 0.4389, 0.8888, 0.7765], ["Al", 0.4696, 0.9722, 0.9009], ["Al", 0.2364, 0.0393, 0.7871], ["O", 0.4225, 0.159, 0.1308], ["Al", 0.3714, 0.546, 0.719], ["N", 0.517, 0.4731, 0.6768], ["Al", 0.8552, 0.298, 0.6713], ["O", 0.4863, 0.321, 0.9813], ["O", 0.7719, 0.3746, 0.2493], ["O", 0.2683, 0.6727, 0.6814], ["O", 0.5969, 0.1839, 0.5588], ["Al", 0.0677, 0.4863, 0.6305], ["O", 0.5511, 0.2425, 0.773], ["O", 0.0228, 0.7875, 0.3394], ["Al", 0.8683, 0.0552, 0.5629], ["O", 0.7798, 0.801, 0.9718], ["O", 0.3116, 0.2773, 0.7658], ["O", 0.0916, 0.0903, 0.8319], ["O", 0.8654, 0.6714, 0.4344], ["Al", 0.2188, 0.4004, 0.8123], ["O", 0.6579, 0.006, 0.1001], ["O", 0.9834, 0.1991, 0.0488], ["O", 0.0337, 0.0147, 0.2451], ["Al", 0.1848, 0.0145, 0.2337], ["O", 0.2429, 0.4454, 0.6535], ["O", 0.4929, 0.001, 0.4674], ["Al", 0.0544, 0.2458, 0.4896], ["O", 0.0296, 0.6335, 0.5863], ["In", 0.2998, 0.6078, 0.2927], ["O", 0.4701, 0.7625, 0.3366], ["N", 0.2441, 0.9689, 0.3784], ["Al", 0.6196, 0.0891, 0.4422], ["O", 0.1586, 0.3184, 0.9349], ["Al", 0.3031, 0.8161, 0.0432], ["Al", 0.4154, 0.4038, 0.3887], ["O", 0.7831, 0.1322, 0.6968], ["O", 0.0586, 0.3811, 0.1708], ["N", 0.3489, 0.088, 0.9058], ["O", 0.0597, 0.2483, 0.3354]]}, "structure_after_r2scan": {"lattice_angstrom": [[11.332, -0.016, -0.106], [-0.016, 11.231, -0.234], [-0.106, -0.234, 11.544]], "sites_fractional": [["Al", 0.5406, 0.6545, 0.4245], ["O", 0.6068, 0.984, 0.6799], ["O", 0.6184, 0.6763, 0.5556], ["O", 0.8757, 0.143, 0.2356], ["Al", 0.9063, 0.0817, 0.7835], ["Al", 0.5687, 0.3535, 0.5599], ["O", 0.2031, 0.8773, 0.7794], ["Al", 0.8901, 0.0144, 0.3186], ["Al", 0.7494, 0.2234, 0.2143], ["Al", 0.0886, 0.9064, 0.3981], ["Al", 0.2541, 0.7517, 0.5477], ["O", 0.977, 0.0023, 0.4524], ["O", 0.5944, 0.4092, 0.4282], ["O", 0.6935, 0.4312, 0.8925], ["O", 0.1845, 0.1559, 0.1601], ["Al", 0.6384, 0.1381, 0.6778], ["Al", 0.8668, 0.7469, 0.314], ["O", 0.3293, 0.5014, 0.869], ["Al", 0.459, 0.9425, 0.6305], ["Al", 0.1609, 0.4034, 0.0621], ["N", 0.9049, 0.944, 0.6796], ["Al", 0.2333, 0.0335, 0.531], ["O", 0.7675, 0.0398, 0.4347], ["O", 0.556, 0.0835, 0.9163], ["O", 0.4613, 0.6706, 0.7789], ["O", 0.9817, 0.7053, 0.8414], ["O", 0.3298, 0.0357, 0.655], ["In", 0.7461, 0.8793, 0.7553], ["O", 0.6318, 0.5964, 0.3129], ["O", 0.31, 0.4297, 0.0898], ["In", 0.9123, 0.4913, 0.1653], ["O", 0.7032, 0.2348, 0.0635], ["O", 0.4416, 0.8768, 0.0283], ["Al", 0.4753, 0.8011, 0.1808], ["O", 0.4863, 0.3718, 0.2477], ["O", 0.0291, 0.5341, 0.3125], ["O", 0.8154, 0.8812, 0.2512], ["N", 0.3472, 0.6898, 0.1363], ["O", 0.9278, 0.2149, 0.5515], ["Al", 0.2849, 0.0914, 0.0583], ["Al", 0.4093, 0.9067, 0.3891], ["O", 0.9286, 0.2486, 0.8028], ["O", 0.2725, 0.7232, 0.9251], ["Al", 0.0352, 0.6448, 0.4305], ["Al", 0.8355, 0.679, 0.9006], ["Al", 0.5854, 0.6321, 0.698], ["In", 0.0417, 0.8184, 0.7049], ["Al", 0.0383, 0.5754, 0.9045], ["Al", 0.6735, 0.626, 0.1735], ["Al", 0.5361, 0.0673, 0.1802], ["O", 0.1968, 0.6701, 0.4276], ["O", 0.6239, 0.1525, 0.2841], ["O", 0.088, 0.4081, 0.4965], ["O", 0.6194, 0.7637, 0.1414], ["O", 0.1495, 0.8779, 0.5489], ["Al", 0.6311, 0.4371, 0.2874], ["O", 0.3875, 0.8303, 0.5359], ["O", 0.4087, 0.3171, 0.5126], ["Al", 0.4173, 0.3217, 0.1197], ["Al", 0.1116, 0.4029, 0.3399], ["O", 0.9209, 0.4521, 0.6465], ["O", 0.8253, 0.6506, 0.195], ["O", 0.7974, 0.0344, 0.8837], ["O", 0.7158, 0.3621, 0.651], ["Al", 0.6381, 0.3714, 0.011], ["Al", 0.33, 0.7687, 0.7893], ["O", 0.2643, 0.423, 0.3211], ["Al", 0.6972, 0.0948, 0.9801], ["Al", 0.737, 0.8641, 0.1122], ["N", 0.7392, 0.6827, 0.7606], ["O", 0.4181, 0.5601, 0.423], ["O", 0.2367, 0.9466, 0.1061], ["O", 0.0941, 0.4825, 0.7938], ["Al", 0.2973, 0.2853, 0.6118], ["O", 0.1411, 0.5528, 0.0198], ["Al", 0.0381, 0.2161, 0.908], ["O", 0.6361, 0.4855, 0.1187], ["Al", 0.0241, 0.1981, 0.1824], ["Al", 0.6215, 0.3908, 0.7684], ["N", 0.1841, 0.1824, 0.558], ["Al", 0.4423, 0.2073, 0.8664], ["In", 0.8223, 0.6034, 0.603], ["O", 0.9035, 0.5568, 0.982], ["O", 0.4663, 0.9511, 0.2446], ["Al", 0.3, 0.583, 0.0024], ["O", 0.4359, 0.8881, 0.7803], ["Al", 0.4518, 0.9697, 0.9102], ["Al", 0.227, 0.0344, 0.7862], ["O", 0.4159, 0.1582, 0.1306], ["Al", 0.3733, 0.5417, 0.7217], ["N", 0.5203, 0.4742, 0.6778], ["Al", 0.8621, 0.304, 0.6679], ["O", 0.4902, 0.3159, 0.9844], ["O", 0.7749, 0.3743, 0.2535], ["O", 0.2735, 0.67, 0.6729], ["O", 0.6033, 0.1956, 0.5431], ["Al", 0.0781, 0.4912, 0.6355], ["O", 0.5631, 0.2398, 0.7701], ["O", 0.0166, 0.7761, 0.3459], ["Al", 0.873, 0.0581, 0.5544], ["O", 0.7869, 0.8011, 0.9834], ["O", 0.3284, 0.2696, 0.7689], ["O", 0.078, 0.0859, 0.8203], ["O", 0.864, 0.6626, 0.4409], ["Al", 0.228, 0.3911, 0.8146], ["O", 0.6638, 0.0046, 0.1005], ["O", 0.98, 0.1795, 0.0363], ["O", 0.0403, 0.9869, 0.2562], ["Al", 0.1866, 0.0188, 0.2375], ["O", 0.2489, 0.4358, 0.66], ["O", 0.5056, 0.9989, 0.4733], ["Al", 0.0609, 0.2476, 0.4879], ["O", 0.0385, 0.6437, 0.5912], ["In", 0.2998, 0.6107, 0.291], ["O", 0.4679, 0.7641, 0.3361], ["N", 0.2499, 0.9686, 0.3753], ["Al", 0.6216, 0.0922, 0.4295], ["O", 0.1583, 0.3146, 0.933], ["Al", 0.2971, 0.8161, 0.0463], ["Al", 0.4137, 0.4044, 0.3885], ["O", 0.7907, 0.1353, 0.6778], ["O", 0.0524, 0.3681, 0.1591], ["N", 0.3282, 0.0829, 0.9087], ["O", 0.0611, 0.2506, 0.3343]]}, "run_times": ["r²SCAN and HSE06 on the channel's crystal in our DFT code (4 atoms): 11 s on 16 vCPUs (Intel Xeon).", "melt, quench and vibrations of the glass with PET-MAD, 6 runs (124 atoms): 2,678 to 4,357 s each on 4 vCPUs (AMD EPYC).", "r²SCAN relaxation of the glass in our DFT code, 6 runs (124 atoms): 111 to 224 s each on 16 vCPUs (AMD EPYC, Intel Xeon).", "levels of the glass in our DFT code, once with HSE06 and twice with dielectric-dependent PBE0, 6 runs (124 atoms): 157 to 560 s each on 16 vCPUs (AMD EPYC, Intel Xeon).", "melt and quench of the insulator on the channel with PET-MAD, 10 runs (308 atoms): 1,032 to 2,370 s each on 16 vCPUs (AMD EPYC, Intel Xeon).", "r²SCAN relaxation of the stack in our DFT code, 10 runs (398 atoms): 231 to 780 s each on 16 vCPUs (AMD EPYC, Intel Xeon)."]}